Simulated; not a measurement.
{"formula": "Hf2Au6In", "space_group": "C2/m", "property": "Mössbauer parameters", "of": {"nucleus": "197Au"}, "method": {"name": "r²SCAN", "program": "dft", "known_error": "Those of linear gold(I) were 11 to 38% too small, and those of square-planar gold(III) up to 1.9 mm/s off, most of all where the measured one is near zero."}, "notes": ["Spin–orbit coupling is left out, which can move the gradients at and beside Hf, Au and In. In our tests it moved some heavy elements' by next to nothing, and Bi's in Bi₂Se₃ by over half.", "Where the asymmetry is near 1, the signs and Vzz's axis say little.", "The line was fitted to shifts from −1.47 to +2.45 mm/s, so one outside that range may be further off."], "structure": {"cell": {"a": 5.011, "b": 15.344, "c": 5.007, "beta": 119.79}, "sites": [["Hf", "4g", 0, 0.1636, 0], ["Au", "4i", 0.3317, 0, 0.1696], ["Au", "8j", 0.1634, 0.3318, 0.3301], ["In", "2c", 0, 0, 0.5]], "relaxed_in": "r²SCAN", "starting_structure": "a calculated one from the Alexandria database"}, "values": {"sites": {"Au1": {"isomer_shift_mm_per_s": null, "quadrupole_splitting_mm_per_s": 1.21, "Vzz_1e21_V_per_m2": 10.3, "asymmetry": 0.85, "Vzz_axis": "along b"}, "Au2": {"isomer_shift_mm_per_s": null, "quadrupole_splitting_mm_per_s": -1.36, "Vzz_1e21_V_per_m2": -11.3, "asymmetry": 0.94, "Vzz_axis": "at 20° to its shortest bond (to Au)"}}}, "ground_state": {"method": "r²SCAN", "program": "dft", "energy_above_hull_meV_per_atom": 27, "magnetic_order": "none"}, "notes_on_the_results": {"notes": ["The parameters are for atoms at rest. Velocities are for the γ ray of 77.3 keV. The splitting has the sign of eQVzz, for the ground level's tabulated quadrupole moment Q of +547 mb (Stone, IAEA, INDC(NDS)-0833, 2021). A site's number counts its element's sites in the structure's order.", "At Au1 the isomer shift comes out as +2.83 mm/s.", "At Au2 the isomer shift comes out as +3.63 mm/s.", "By Löwdin's projections in the DFT code, Au1's d orbitals hold 9.64 electrons, and dxy + dx²−y² − (dxz + dyz)/2 − dz² is +0.03, with z along the axis of Vzz; Au2's d orbitals hold 9.58 electrons, and dxy + dx²−y² − (dxz + dyz)/2 − dz² is +0.04, with z along the axis of Vzz. These counts move charge from anions to cations, so they compare only between sites with like neighbours, and to about 0.03 electron. A positive imbalance makes Vzz more positive, but uneven p orbitals, which aren't counted, often outweigh it.", "The isomer shift is against a source in Pt, from the density at the nucleus by a straight line that is fitted to the measured shifts of 12 sites. It misses those by nearly a fifth of their range, so the shift isn't given as a value."]}, "run_times": {"this_property": ["r²SCAN single point with electric field gradients (9 atoms, 2,816 k-points): 1.9 min on 16 vCPUs (Intel Xeon).", "r²SCAN single point with electric field gradients on a coarser k-mesh as a check (9 atoms, 1,404 k-points): 64 s on 16 vCPUs (Intel Xeon).", "r²SCAN single point (9 atoms, 600 k-points): 21 s on 16 vCPUs (AMD EPYC).", "Together these used 53 vCPU-minutes."]}}